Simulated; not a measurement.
{"series": "infrared bands: on α-cristobalite SiO₂(101) with 4.9 single silanols per nm²: a precursor of Si binds at O–H and loses Me as CH₄", "what_changes": "the rest of the precursor", "about": "These values are gathered from the members' own records, and the series may have further members that aren't given here. A pair of members is compared in the methods that have both. The methods disagree on it if two put it in opposite orders, each by more than any stated margin, and it's otherwise too close to tell if one is within that margin. Signs are counted likewise. A percentage is null where the mean size is within the margin. Agreement between methods doesn't show that they're right.", "quantities": [{"quantity": "the harmonic wavenumber of the mean C–H stretch of CH₃ on M, after the step, in cm⁻¹", "methods_and_checks": ["Plane-wave PAW DFT on slabs in VASP 6.6.1, with each method's force constants at its own minimum, for the atoms around the named group alone. In the quantity's name, M stands for an added group's central atom, A for one of the face's own atoms other than C, N, O or a chalcogen, and Hal for a halogen. A mean is over r²SCAN+rVV10's modes of that motion, by our code's assignment, whatever their phase or intensity, so neither it nor a highest mode need be where a member's band peaks. The other methods' modes are matched to those. Anharmonicity, which these values lack, lowers a stretch of H by about 4%, or more if it's hydrogen-bonded. Against 27 measured bands of groups on oxides and nitrides, mostly as powders or films, r²SCAN+rVV10's wavenumbers (with anharmonicity for stretches of H, and otherwise harmonic) are a median 1.5% off, or 27 cm⁻¹, with 11 too high. 25 are within 6%, and the worst is 9% off. Of 24 differences of 20 cm⁻¹ or more between like bands, 19 have the right sign, and their median error is 60%. 2 more measured bands couldn't be matched with a calculated one. 1 hadn't finished, and couldn't turn the verdict. That missed our marks, which were a median of 2.5%, nine in ten within 6%, four signs in five, and differences to 50%."], "members": [{"member": "SiMe₂(NMe₂)₂", "note": "Here it's the mean C–H stretch of CH₃ on Si.", "r²SCAN+rVV10": 3067.0, "rev-vdW-DF2": 2983.0, "PBEsol": 3005.0}, {"member": "SiMe₃(NC₄H₈)", "note": "Here it's the mean C–H stretch of CH₃ on Si.", "r²SCAN+rVV10": 3073.0, "rev-vdW-DF2": 2990.0, "PBEsol": 3009.0}, {"member": "SiMe₃(NEt₂)", "note": "Here it's the mean C–H stretch of CH₃ on Si.", "r²SCAN+rVV10": 3072.0, "rev-vdW-DF2": 2989.0, "PBEsol": 3007.0}, {"member": "SiMe₃(OEt)", "note": "Here it's the mean C–H stretch of CH₃ on Si.", "r²SCAN+rVV10": 3072.0, "rev-vdW-DF2": 2992.0, "PBEsol": 3012.0}, {"member": "SiMe₃(OMe)", "note": "Here it's the mean C–H stretch of CH₃ on Si.", "r²SCAN+rVV10": 3073.0, "rev-vdW-DF2": 2991.0, "PBEsol": 3011.0}, {"member": "SiMe₃Cl", "note": "Here it's the mean C–H stretch of CH₃ on Si.", "r²SCAN+rVV10": 3078.0, "rev-vdW-DF2": 2993.0, "PBEsol": 3015.0}], "agreement": {"margin": 10.0, "all methods": {"on_each_member's_sign": {"agree": 6, "disagree": 0}, "on_each_pair's_order": {"agree": 0, "disagree": 0, "too_close_to_tell": 15}}, "rev-vdW-DF2 against r²SCAN+rVV10": {"on_each_member's_sign": {"agree": 6, "disagree": 0}, "on_each_pair's_order": {"agree": 0, "disagree": 0, "too_close_to_tell": 15}, "mean_difference": -82.8, "mean_absolute_difference_as_percent_of_the_mean_size": 2.7, "mean_absolute_difference_in_changes_between_members_as_percent_of_their_mean_size": null}, "PBEsol against r²SCAN+rVV10": {"on_each_member's_sign": {"agree": 6, "disagree": 0}, "on_each_pair's_order": {"agree": 0, "disagree": 0, "too_close_to_tell": 15}, "mean_difference": -62.7, "mean_absolute_difference_as_percent_of_the_mean_size": 2.0, "mean_absolute_difference_in_changes_between_members_as_percent_of_their_mean_size": null}}}, {"quantity": "the harmonic wavenumber of the highest heavy-atom stretch of OH on A, after the step, in cm⁻¹", "methods_and_checks": ["Plane-wave PAW DFT on slabs in VASP 6.6.1, with each method's force constants at its own minimum, for the atoms around the named group alone. In the quantity's name, M stands for an added group's central atom, A for one of the face's own atoms other than C, N, O or a chalcogen, and Hal for a halogen. A mean is over r²SCAN+rVV10's modes of that motion, by our code's assignment, whatever their phase or intensity, so neither it nor a highest mode need be where a member's band peaks. The other methods' modes are matched to those. Anharmonicity, which these values lack, lowers a stretch of H by about 4%, or more if it's hydrogen-bonded. Against 27 measured bands of groups on oxides and nitrides, mostly as powders or films, r²SCAN+rVV10's wavenumbers (with anharmonicity for stretches of H, and otherwise harmonic) are a median 1.5% off, or 27 cm⁻¹, with 11 too high. 25 are within 6%, and the worst is 9% off. Of 24 differences of 20 cm⁻¹ or more between like bands, 19 have the right sign, and their median error is 60%. 2 more measured bands couldn't be matched with a calculated one. 1 hadn't finished, and couldn't turn the verdict. That missed our marks, which were a median of 2.5%, nine in ten within 6%, four signs in five, and differences to 50%."], "members": [{"member": "SiMe₂(NMe₂)₂", "note": "Here it's the highest heavy-atom stretch of OH on Si.", "r²SCAN+rVV10": 968.0, "rev-vdW-DF2": 950.0, "PBEsol": 958.0}, {"member": "SiMe₃(NC₄H₈)", "note": "Here it's the highest heavy-atom stretch of OH on Si.", "r²SCAN+rVV10": 975.0, "rev-vdW-DF2": 963.0, "PBEsol": 970.0}, {"member": "SiMe₃(OEt)", "note": "Here it's the highest heavy-atom stretch of OH on Si.", "r²SCAN+rVV10": 991.0, "rev-vdW-DF2": 969.0, "PBEsol": 974.0}, {"member": "SiMe₃Cl", "note": "Here it's the highest heavy-atom stretch of OH on Si.", "r²SCAN+rVV10": 979.0, "rev-vdW-DF2": 953.0, "PBEsol": 965.0}], "agreement": {"margin": 10.0, "all methods": {"on_each_member's_sign": {"agree": 4, "disagree": 0}, "on_each_pair's_order": {"agree": 1, "disagree": 0, "too_close_to_tell": 5}}, "rev-vdW-DF2 against r²SCAN+rVV10": {"on_each_member's_sign": {"agree": 4, "disagree": 0}, "on_each_pair's_order": {"agree": 2, "disagree": 0, "too_close_to_tell": 4}, "mean_difference": -19.5, "mean_absolute_difference_as_percent_of_the_mean_size": 2.0, "mean_absolute_difference_in_changes_between_members_as_percent_of_their_mean_size": 63.0}, "PBEsol against r²SCAN+rVV10": {"on_each_member's_sign": {"agree": 4, "disagree": 0}, "on_each_pair's_order": {"agree": 1, "disagree": 0, "too_close_to_tell": 5}, "mean_difference": -11.5, "mean_absolute_difference_as_percent_of_the_mean_size": 1.2, "mean_absolute_difference_in_changes_between_members_as_percent_of_their_mean_size": 54.8}}}, {"quantity": "the harmonic wavenumber of the mean umbrella of CH₃ on M, after the step, in cm⁻¹", "methods_and_checks": ["Plane-wave PAW DFT on slabs in VASP 6.6.1, with each method's force constants at its own minimum, for the atoms around the named group alone. In the quantity's name, M stands for an added group's central atom, A for one of the face's own atoms other than C, N, O or a chalcogen, and Hal for a halogen. A mean is over r²SCAN+rVV10's modes of that motion, by our code's assignment, whatever their phase or intensity, so neither it nor a highest mode need be where a member's band peaks. The other methods' modes are matched to those. Anharmonicity, which these values lack, lowers a stretch of H by about 4%, or more if it's hydrogen-bonded. Against 27 measured bands of groups on oxides and nitrides, mostly as powders or films, r²SCAN+rVV10's wavenumbers (with anharmonicity for stretches of H, and otherwise harmonic) are a median 1.5% off, or 27 cm⁻¹, with 11 too high. 25 are within 6%, and the worst is 9% off. Of 24 differences of 20 cm⁻¹ or more between like bands, 19 have the right sign, and their median error is 60%. 2 more measured bands couldn't be matched with a calculated one. 1 hadn't finished, and couldn't turn the verdict. That missed our marks, which were a median of 2.5%, nine in ten within 6%, four signs in five, and differences to 50%."], "members": [{"member": "SiMe₂(NMe₂)₂", "note": "Here it's the mean umbrella of CH₃ on Si.", "r²SCAN+rVV10": 1279.0, "rev-vdW-DF2": 1245.0, "PBEsol": 1223.0}, {"member": "SiMe₃(NC₄H₈)", "note": "Here it's the mean umbrella of CH₃ on Si.", "r²SCAN+rVV10": 1275.0, "rev-vdW-DF2": 1248.0, "PBEsol": 1222.0}, {"member": "SiMe₃(NEt₂)", "note": "Here it's the mean umbrella of CH₃ on Si.", "r²SCAN+rVV10": 1276.0, "rev-vdW-DF2": 1247.0, "PBEsol": 1219.0}, {"member": "SiMe₃(OEt)", "note": "Here it's the mean umbrella of CH₃ on Si.", "r²SCAN+rVV10": 1279.0, "rev-vdW-DF2": 1250.0, "PBEsol": 1222.0}, {"member": "SiMe₃(OMe)", "note": "Here it's the mean umbrella of CH₃ on Si.", "r²SCAN+rVV10": 1280.0, "rev-vdW-DF2": 1251.0, "PBEsol": 1223.0}, {"member": "SiMe₃Cl", "note": "Here it's the mean umbrella of CH₃ on Si.", "r²SCAN+rVV10": 1280.0, "rev-vdW-DF2": 1251.0, "PBEsol": 1223.0}], "agreement": {"margin": 10.0, "all methods": {"on_each_member's_sign": {"agree": 6, "disagree": 0}, "on_each_pair's_order": {"agree": 0, "disagree": 0, "too_close_to_tell": 15}}, "rev-vdW-DF2 against r²SCAN+rVV10": {"on_each_member's_sign": {"agree": 6, "disagree": 0}, "on_each_pair's_order": {"agree": 0, "disagree": 0, "too_close_to_tell": 15}, "mean_difference": -29.5, "mean_absolute_difference_as_percent_of_the_mean_size": 2.3, "mean_absolute_difference_in_changes_between_members_as_percent_of_their_mean_size": null}, "PBEsol against r²SCAN+rVV10": {"on_each_member's_sign": {"agree": 6, "disagree": 0}, "on_each_pair's_order": {"agree": 0, "disagree": 0, "too_close_to_tell": 15}, "mean_difference": -56.2, "mean_absolute_difference_as_percent_of_the_mean_size": 4.4, "mean_absolute_difference_in_changes_between_members_as_percent_of_their_mean_size": null}}}, {"quantity": "the harmonic wavenumber of the highest heavy-atom stretch of CH₃ on M, after the step, in cm⁻¹", "methods_and_checks": ["Plane-wave PAW DFT on slabs in VASP 6.6.1, with each method's force constants at its own minimum, for the atoms around the named group alone. In the quantity's name, M stands for an added group's central atom, A for one of the face's own atoms other than C, N, O or a chalcogen, and Hal for a halogen. A mean is over r²SCAN+rVV10's modes of that motion, by our code's assignment, whatever their phase or intensity, so neither it nor a highest mode need be where a member's band peaks. The other methods' modes are matched to those. Anharmonicity, which these values lack, lowers a stretch of H by about 4%, or more if it's hydrogen-bonded. Against 27 measured bands of groups on oxides and nitrides, mostly as powders or films, r²SCAN+rVV10's wavenumbers (with anharmonicity for stretches of H, and otherwise harmonic) are a median 1.5% off, or 27 cm⁻¹, with 11 too high. 25 are within 6%, and the worst is 9% off. Of 24 differences of 20 cm⁻¹ or more between like bands, 19 have the right sign, and their median error is 60%. 2 more measured bands couldn't be matched with a calculated one. 1 hadn't finished, and couldn't turn the verdict. That missed our marks, which were a median of 2.5%, nine in ten within 6%, four signs in five, and differences to 50%."], "members": [{"member": "SiMe₂(NMe₂)₂", "note": "Here it's the highest heavy-atom stretch of CH₃ on Si.", "r²SCAN+rVV10": 768.0, "rev-vdW-DF2": 747.0, "PBEsol": 750.0}, {"member": "SiMe₃(NC₄H₈)", "note": "Here it's the highest heavy-atom stretch of CH₃ on Si.", "r²SCAN+rVV10": 805.0, "rev-vdW-DF2": 788.0, "PBEsol": 790.0}, {"member": "SiMe₃(NEt₂)", "note": "Here it's the highest heavy-atom stretch of CH₃ on Si.", "r²SCAN+rVV10": 803.0, "rev-vdW-DF2": 787.0, "PBEsol": 787.0}, {"member": "SiMe₃(OMe)", "note": "Here it's the highest heavy-atom stretch of CH₃ on Si.", "r²SCAN+rVV10": 813.0, "rev-vdW-DF2": 796.0, "PBEsol": 796.0}, {"member": "SiMe₃Cl", "note": "Here it's the highest heavy-atom stretch of CH₃ on Si.", "r²SCAN+rVV10": 819.0, "rev-vdW-DF2": 799.0, "PBEsol": 801.0}], "agreement": {"margin": 10.0, "all methods": {"on_each_member's_sign": {"agree": 5, "disagree": 0}, "on_each_pair's_order": {"agree": 6, "disagree": 0, "too_close_to_tell": 4}}, "rev-vdW-DF2 against r²SCAN+rVV10": {"on_each_member's_sign": {"agree": 5, "disagree": 0}, "on_each_pair's_order": {"agree": 6, "disagree": 0, "too_close_to_tell": 4}, "mean_difference": -18.2, "mean_absolute_difference_as_percent_of_the_mean_size": 2.3, "mean_absolute_difference_in_changes_between_members_as_percent_of_their_mean_size": 11.6}, "PBEsol against r²SCAN+rVV10": {"on_each_member's_sign": {"agree": 5, "disagree": 0}, "on_each_pair's_order": {"agree": 6, "disagree": 0, "too_close_to_tell": 4}, "mean_difference": -16.8, "mean_absolute_difference_as_percent_of_the_mean_size": 2.1, "mean_absolute_difference_in_changes_between_members_as_percent_of_their_mean_size": 7.1}}}, {"quantity": "the harmonic wavenumber of the highest heavy-atom stretch of O on A and M, after the step, in cm⁻¹", "methods_and_checks": ["Plane-wave PAW DFT on slabs in VASP 6.6.1, with each method's force constants at its own minimum, for the atoms around the named group alone. In the quantity's name, M stands for an added group's central atom, A for one of the face's own atoms other than C, N, O or a chalcogen, and Hal for a halogen. A mean is over r²SCAN+rVV10's modes of that motion, by our code's assignment, whatever their phase or intensity, so neither it nor a highest mode need be where a member's band peaks. The other methods' modes are matched to those. Anharmonicity, which these values lack, lowers a stretch of H by about 4%, or more if it's hydrogen-bonded. Against 27 measured bands of groups on oxides and nitrides, mostly as powders or films, r²SCAN+rVV10's wavenumbers (with anharmonicity for stretches of H, and otherwise harmonic) are a median 1.5% off, or 27 cm⁻¹, with 11 too high. 25 are within 6%, and the worst is 9% off. Of 24 differences of 20 cm⁻¹ or more between like bands, 19 have the right sign, and their median error is 60%. 2 more measured bands couldn't be matched with a calculated one. 1 hadn't finished, and couldn't turn the verdict. That missed our marks, which were a median of 2.5%, nine in ten within 6%, four signs in five, and differences to 50%."], "members": [{"member": "SiMe₂(NMe₂)₂", "note": "Here it's the highest heavy-atom stretch of O on two Si.", "r²SCAN+rVV10": 1125.0, "rev-vdW-DF2": 1086.0, "PBEsol": 1093.0}, {"member": "SiMe₃(NC₄H₈)", "note": "Here it's the highest heavy-atom stretch of O on two Si.", "r²SCAN+rVV10": 1123.0, "rev-vdW-DF2": 1079.0, "PBEsol": 1089.0}, {"member": "SiMe₃(NEt₂)", "note": "Here it's the highest heavy-atom stretch of O on two Si.", "r²SCAN+rVV10": 1111.0, "rev-vdW-DF2": 1071.0, "PBEsol": 1083.0}, {"member": "SiMe₃(OEt)", "note": "Here it's the highest heavy-atom stretch of O on two Si.", "r²SCAN+rVV10": 1192.0, "rev-vdW-DF2": 1153.0, "PBEsol": 1164.0}, {"member": "SiMe₃(OMe)", "note": "Here it's the highest heavy-atom stretch of O on two Si.", "r²SCAN+rVV10": 1189.0, "rev-vdW-DF2": 1150.0, "PBEsol": 1160.0}, {"member": "SiMe₃Cl", "note": "Here it's the highest heavy-atom stretch of O on two Si.", "r²SCAN+rVV10": 1120.0, "rev-vdW-DF2": 1076.0, "PBEsol": 1104.0}], "agreement": {"margin": 10.0, "all methods": {"on_each_member's_sign": {"agree": 6, "disagree": 0}, "on_each_pair's_order": {"agree": 8, "disagree": 0, "too_close_to_tell": 7}}, "rev-vdW-DF2 against r²SCAN+rVV10": {"on_each_member's_sign": {"agree": 6, "disagree": 0}, "on_each_pair's_order": {"agree": 9, "disagree": 0, "too_close_to_tell": 6}, "mean_difference": -40.8, "mean_absolute_difference_as_percent_of_the_mean_size": 3.6, "mean_absolute_difference_in_changes_between_members_as_percent_of_their_mean_size": 6.7}, "PBEsol against r²SCAN+rVV10": {"on_each_member's_sign": {"agree": 6, "disagree": 0}, "on_each_pair's_order": {"agree": 8, "disagree": 0, "too_close_to_tell": 7}, "mean_difference": -27.8, "mean_absolute_difference_as_percent_of_the_mean_size": 2.4, "mean_absolute_difference_in_changes_between_members_as_percent_of_their_mean_size": 16.8}}}, {"quantity": "the harmonic wavenumber of the mean C–H stretch of CH₂ on C and N, after the step, in cm⁻¹", "methods_and_checks": ["Plane-wave PAW DFT on slabs in VASP 6.6.1, with each method's force constants at its own minimum, for the atoms around the named group alone. In the quantity's name, M stands for an added group's central atom, A for one of the face's own atoms other than C, N, O or a chalcogen, and Hal for a halogen. A mean is over r²SCAN+rVV10's modes of that motion, by our code's assignment, whatever their phase or intensity, so neither it nor a highest mode need be where a member's band peaks. The other methods' modes are matched to those. Anharmonicity, which these values lack, lowers a stretch of H by about 4%, or more if it's hydrogen-bonded. Against 27 measured bands of groups on oxides and nitrides, mostly as powders or films, r²SCAN+rVV10's wavenumbers (with anharmonicity for stretches of H, and otherwise harmonic) are a median 1.5% off, or 27 cm⁻¹, with 11 too high. 25 are within 6%, and the worst is 9% off. Of 24 differences of 20 cm⁻¹ or more between like bands, 19 have the right sign, and their median error is 60%. 2 more measured bands couldn't be matched with a calculated one. 1 hadn't finished, and couldn't turn the verdict. That missed our marks, which were a median of 2.5%, nine in ten within 6%, four signs in five, and differences to 50%."], "members": [{"member": "SiMe₃(NC₄H₈)", "r²SCAN+rVV10": 3026.0, "rev-vdW-DF2": 2943.0, "PBEsol": 2958.0}, {"member": "SiMe₃(NEt₂)", "r²SCAN+rVV10": 3032.0, "rev-vdW-DF2": 2951.0, "PBEsol": 2959.0}], "agreement": {"margin": 10.0, "all methods": {"on_each_member's_sign": {"agree": 2, "disagree": 0}, "on_each_pair's_order": {"agree": 0, "disagree": 0, "too_close_to_tell": 1}}, "rev-vdW-DF2 against r²SCAN+rVV10": {"on_each_member's_sign": {"agree": 2, "disagree": 0}, "on_each_pair's_order": {"agree": 0, "disagree": 0, "too_close_to_tell": 1}, "mean_difference": -82.0, "mean_absolute_difference_as_percent_of_the_mean_size": 2.7, "mean_absolute_difference_in_changes_between_members_as_percent_of_their_mean_size": null}, "PBEsol against r²SCAN+rVV10": {"on_each_member's_sign": {"agree": 2, "disagree": 0}, "on_each_pair's_order": {"agree": 0, "disagree": 0, "too_close_to_tell": 1}, "mean_difference": -70.5, "mean_absolute_difference_as_percent_of_the_mean_size": 2.3, "mean_absolute_difference_in_changes_between_members_as_percent_of_their_mean_size": null}}}, {"quantity": "the harmonic wavenumber of the mean scissor of CH₂ on C and N, after the step, in cm⁻¹", "methods_and_checks": ["Plane-wave PAW DFT on slabs in VASP 6.6.1, with each method's force constants at its own minimum, for the atoms around the named group alone. In the quantity's name, M stands for an added group's central atom, A for one of the face's own atoms other than C, N, O or a chalcogen, and Hal for a halogen. A mean is over r²SCAN+rVV10's modes of that motion, by our code's assignment, whatever their phase or intensity, so neither it nor a highest mode need be where a member's band peaks. The other methods' modes are matched to those. Anharmonicity, which these values lack, lowers a stretch of H by about 4%, or more if it's hydrogen-bonded. Against 27 measured bands of groups on oxides and nitrides, mostly as powders or films, r²SCAN+rVV10's wavenumbers (with anharmonicity for stretches of H, and otherwise harmonic) are a median 1.5% off, or 27 cm⁻¹, with 11 too high. 25 are within 6%, and the worst is 9% off. Of 24 differences of 20 cm⁻¹ or more between like bands, 19 have the right sign, and their median error is 60%. 2 more measured bands couldn't be matched with a calculated one. 1 hadn't finished, and couldn't turn the verdict. That missed our marks, which were a median of 2.5%, nine in ten within 6%, four signs in five, and differences to 50%."], "members": [{"member": "SiMe₃(NC₄H₈)", "r²SCAN+rVV10": 1496.0, "rev-vdW-DF2": 1453.0, "PBEsol": 1431.0}, {"member": "SiMe₃(NEt₂)", "r²SCAN+rVV10": 1499.0, "rev-vdW-DF2": 1455.0, "PBEsol": 1432.0}], "agreement": {"margin": 10.0, "all methods": {"on_each_member's_sign": {"agree": 2, "disagree": 0}, "on_each_pair's_order": {"agree": 0, "disagree": 0, "too_close_to_tell": 1}}, "rev-vdW-DF2 against r²SCAN+rVV10": {"on_each_member's_sign": {"agree": 2, "disagree": 0}, "on_each_pair's_order": {"agree": 0, "disagree": 0, "too_close_to_tell": 1}, "mean_difference": -43.5, "mean_absolute_difference_as_percent_of_the_mean_size": 2.9, "mean_absolute_difference_in_changes_between_members_as_percent_of_their_mean_size": null}, "PBEsol against r²SCAN+rVV10": {"on_each_member's_sign": {"agree": 2, "disagree": 0}, "on_each_pair's_order": {"agree": 0, "disagree": 0, "too_close_to_tell": 1}, "mean_difference": -66.0, "mean_absolute_difference_as_percent_of_the_mean_size": 4.4, "mean_absolute_difference_in_changes_between_members_as_percent_of_their_mean_size": null}}}, {"quantity": "the harmonic wavenumber of the mean C–H stretch of CH₃ on C, after the step, in cm⁻¹", "methods_and_checks": ["Plane-wave PAW DFT on slabs in VASP 6.6.1, with each method's force constants at its own minimum, for the atoms around the named group alone. In the quantity's name, M stands for an added group's central atom, A for one of the face's own atoms other than C, N, O or a chalcogen, and Hal for a halogen. A mean is over r²SCAN+rVV10's modes of that motion, by our code's assignment, whatever their phase or intensity, so neither it nor a highest mode need be where a member's band peaks. The other methods' modes are matched to those. Anharmonicity, which these values lack, lowers a stretch of H by about 4%, or more if it's hydrogen-bonded. Against 27 measured bands of groups on oxides and nitrides, mostly as powders or films, r²SCAN+rVV10's wavenumbers (with anharmonicity for stretches of H, and otherwise harmonic) are a median 1.5% off, or 27 cm⁻¹, with 11 too high. 25 are within 6%, and the worst is 9% off. Of 24 differences of 20 cm⁻¹ or more between like bands, 19 have the right sign, and their median error is 60%. 2 more measured bands couldn't be matched with a calculated one. 1 hadn't finished, and couldn't turn the verdict. That missed our marks, which were a median of 2.5%, nine in ten within 6%, four signs in five, and differences to 50%."], "members": [{"member": "SiMe₃(NEt₂)", "r²SCAN+rVV10": 3074.0, "rev-vdW-DF2": 2990.0, "PBEsol": 3005.0}, {"member": "SiMe₃(OEt)", "r²SCAN+rVV10": 3083.0, "rev-vdW-DF2": 3000.0, "PBEsol": 3015.0}], "agreement": {"margin": 10.0, "all methods": {"on_each_member's_sign": {"agree": 2, "disagree": 0}, "on_each_pair's_order": {"agree": 0, "disagree": 0, "too_close_to_tell": 1}}, "rev-vdW-DF2 against r²SCAN+rVV10": {"on_each_member's_sign": {"agree": 2, "disagree": 0}, "on_each_pair's_order": {"agree": 0, "disagree": 0, "too_close_to_tell": 1}, "mean_difference": -83.5, "mean_absolute_difference_as_percent_of_the_mean_size": 2.7, "mean_absolute_difference_in_changes_between_members_as_percent_of_their_mean_size": null}, "PBEsol against r²SCAN+rVV10": {"on_each_member's_sign": {"agree": 2, "disagree": 0}, "on_each_pair's_order": {"agree": 0, "disagree": 0, "too_close_to_tell": 1}, "mean_difference": -68.5, "mean_absolute_difference_as_percent_of_the_mean_size": 2.2, "mean_absolute_difference_in_changes_between_members_as_percent_of_their_mean_size": null}}}, {"quantity": "the harmonic wavenumber of the mean umbrella of CH₃ on C, after the step, in cm⁻¹", "methods_and_checks": ["Plane-wave PAW DFT on slabs in VASP 6.6.1, with each method's force constants at its own minimum, for the atoms around the named group alone. In the quantity's name, M stands for an added group's central atom, A for one of the face's own atoms other than C, N, O or a chalcogen, and Hal for a halogen. A mean is over r²SCAN+rVV10's modes of that motion, by our code's assignment, whatever their phase or intensity, so neither it nor a highest mode need be where a member's band peaks. The other methods' modes are matched to those. Anharmonicity, which these values lack, lowers a stretch of H by about 4%, or more if it's hydrogen-bonded. Against 27 measured bands of groups on oxides and nitrides, mostly as powders or films, r²SCAN+rVV10's wavenumbers (with anharmonicity for stretches of H, and otherwise harmonic) are a median 1.5% off, or 27 cm⁻¹, with 11 too high. 25 are within 6%, and the worst is 9% off. Of 24 differences of 20 cm⁻¹ or more between like bands, 19 have the right sign, and their median error is 60%. 2 more measured bands couldn't be matched with a calculated one. 1 hadn't finished, and couldn't turn the verdict. That missed our marks, which were a median of 2.5%, nine in ten within 6%, four signs in five, and differences to 50%."], "members": [{"member": "SiMe₃(NEt₂)", "r²SCAN+rVV10": 1391.0, "rev-vdW-DF2": 1356.0, "PBEsol": 1335.0}, {"member": "SiMe₃(OEt)", "r²SCAN+rVV10": 1396.0, "rev-vdW-DF2": 1358.0, "PBEsol": 1338.0}], "agreement": {"margin": 10.0, "all methods": {"on_each_member's_sign": {"agree": 2, "disagree": 0}, "on_each_pair's_order": {"agree": 0, "disagree": 0, "too_close_to_tell": 1}}, "rev-vdW-DF2 against r²SCAN+rVV10": {"on_each_member's_sign": {"agree": 2, "disagree": 0}, "on_each_pair's_order": {"agree": 0, "disagree": 0, "too_close_to_tell": 1}, "mean_difference": -36.5, "mean_absolute_difference_as_percent_of_the_mean_size": 2.6, "mean_absolute_difference_in_changes_between_members_as_percent_of_their_mean_size": null}, "PBEsol against r²SCAN+rVV10": {"on_each_member's_sign": {"agree": 2, "disagree": 0}, "on_each_pair's_order": {"agree": 0, "disagree": 0, "too_close_to_tell": 1}, "mean_difference": -57.0, "mean_absolute_difference_as_percent_of_the_mean_size": 4.1, "mean_absolute_difference_in_changes_between_members_as_percent_of_their_mean_size": null}}}, {"quantity": "the harmonic wavenumber of the mean O–H stretch of OH on A, after the step, in cm⁻¹", "methods_and_checks": ["Plane-wave PAW DFT on slabs in VASP 6.6.1, with each method's force constants at its own minimum, for the atoms around the named group alone. In the quantity's name, M stands for an added group's central atom, A for one of the face's own atoms other than C, N, O or a chalcogen, and Hal for a halogen. A mean is over r²SCAN+rVV10's modes of that motion, by our code's assignment, whatever their phase or intensity, so neither it nor a highest mode need be where a member's band peaks. The other methods' modes are matched to those. Anharmonicity, which these values lack, lowers a stretch of H by about 4%, or more if it's hydrogen-bonded. Against 27 measured bands of groups on oxides and nitrides, mostly as powders or films, r²SCAN+rVV10's wavenumbers (with anharmonicity for stretches of H, and otherwise harmonic) are a median 1.5% off, or 27 cm⁻¹, with 11 too high. 25 are within 6%, and the worst is 9% off. Of 24 differences of 20 cm⁻¹ or more between like bands, 19 have the right sign, and their median error is 60%. 2 more measured bands couldn't be matched with a calculated one. 1 hadn't finished, and couldn't turn the verdict. That missed our marks, which were a median of 2.5%, nine in ten within 6%, four signs in five, and differences to 50%."], "members": [{"member": "SiMe₃(OEt)", "note": "Here it's the mean O–H stretch of OH on Si.", "r²SCAN+rVV10": 3792.0, "rev-vdW-DF2": 3651.0, "PBEsol": 3616.0}, {"member": "SiMe₃(OMe)", "note": "Here it's the mean O–H stretch of OH on Si.", "r²SCAN+rVV10": 3790.0, "rev-vdW-DF2": 3651.0, "PBEsol": 3622.0}, {"member": "SiMe₃Cl", "note": "Here it's the mean O–H stretch of OH on Si.", "r²SCAN+rVV10": 3780.0, "rev-vdW-DF2": 3642.0, "PBEsol": 3648.0}], "agreement": {"margin": 10.0, "all methods": {"on_each_member's_sign": {"agree": 3, "disagree": 0}, "on_each_pair's_order": {"agree": 0, "disagree": 1, "too_close_to_tell": 2}}, "rev-vdW-DF2 against r²SCAN+rVV10": {"on_each_member's_sign": {"agree": 3, "disagree": 0}, "on_each_pair's_order": {"agree": 0, "disagree": 0, "too_close_to_tell": 3}, "mean_difference": -139.0, "mean_absolute_difference_as_percent_of_the_mean_size": 3.7, "mean_absolute_difference_in_changes_between_members_as_percent_of_their_mean_size": null}, "PBEsol against r²SCAN+rVV10": {"on_each_member's_sign": {"agree": 3, "disagree": 0}, "on_each_pair's_order": {"agree": 0, "disagree": 1, "too_close_to_tell": 2}, "mean_difference": -159.0, "mean_absolute_difference_as_percent_of_the_mean_size": 4.2, "mean_absolute_difference_in_changes_between_members_as_percent_of_their_mean_size": null}}}, {"quantity": "the harmonic wavenumber of the mean O–H stretch of hydrogen-bonded OH on A, after the step, in cm⁻¹", "methods_and_checks": ["Plane-wave PAW DFT on slabs in VASP 6.6.1, with each method's force constants at its own minimum, for the atoms around the named group alone. In the quantity's name, M stands for an added group's central atom, A for one of the face's own atoms other than C, N, O or a chalcogen, and Hal for a halogen. A mean is over r²SCAN+rVV10's modes of that motion, by our code's assignment, whatever their phase or intensity, so neither it nor a highest mode need be where a member's band peaks. The other methods' modes are matched to those. Anharmonicity, which these values lack, lowers a stretch of H by about 4%, or more if it's hydrogen-bonded. Against 27 measured bands of groups on oxides and nitrides, mostly as powders or films, r²SCAN+rVV10's wavenumbers (with anharmonicity for stretches of H, and otherwise harmonic) are a median 1.5% off, or 27 cm⁻¹, with 11 too high. 25 are within 6%, and the worst is 9% off. Of 24 differences of 20 cm⁻¹ or more between like bands, 19 have the right sign, and their median error is 60%. 2 more measured bands couldn't be matched with a calculated one. 1 hadn't finished, and couldn't turn the verdict. That missed our marks, which were a median of 2.5%, nine in ten within 6%, four signs in five, and differences to 50%."], "members": [{"member": "SiMe₃(OEt)", "note": "Here it's the mean O–H stretch of hydrogen-bonded OH on Si.", "r²SCAN+rVV10": 3496.0, "rev-vdW-DF2": 3366.0, "PBEsol": 3317.0}, {"member": "SiMe₃(OMe)", "note": "Here it's the mean O–H stretch of hydrogen-bonded OH on Si.", "r²SCAN+rVV10": 3493.0, "rev-vdW-DF2": 3356.0, "PBEsol": 3306.0}], "agreement": {"margin": 10.0, "all methods": {"on_each_member's_sign": {"agree": 2, "disagree": 0}, "on_each_pair's_order": {"agree": 0, "disagree": 0, "too_close_to_tell": 1}}, "rev-vdW-DF2 against r²SCAN+rVV10": {"on_each_member's_sign": {"agree": 2, "disagree": 0}, "on_each_pair's_order": {"agree": 0, "disagree": 0, "too_close_to_tell": 1}, "mean_difference": -134.0, "mean_absolute_difference_as_percent_of_the_mean_size": 3.8, "mean_absolute_difference_in_changes_between_members_as_percent_of_their_mean_size": null}, "PBEsol against r²SCAN+rVV10": {"on_each_member's_sign": {"agree": 2, "disagree": 0}, "on_each_pair's_order": {"agree": 0, "disagree": 0, "too_close_to_tell": 1}, "mean_difference": -183.0, "mean_absolute_difference_as_percent_of_the_mean_size": 5.2, "mean_absolute_difference_in_changes_between_members_as_percent_of_their_mean_size": null}}}]}